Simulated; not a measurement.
{"formula": "TlCrPa2O8", "space_group": "Cmmm", "property": "effective masses", "method": {"name": "r²SCAN without spin–orbit coupling or phonons, as the bare bands' conductivity masses, averaged over each edge's carriers at 300 K", "program": "The DFT code and BoltzTraP2 26.3.1", "known_error": "We have no test on magnets or on bands as narrow as its holes', whose masses depend strongly on the functional, and whose real carriers often hop as small polarons."}, "notes": ["A carrier's mass is the harmonic mean over directions.", "The distance to the next band is the least at one k-point, among the states within 0.1 eV of the edge.", "The moments are held in their order, which a real crystal may have lost at 300 K. Another order, even of nearly the same energy, can halve or double a heavy mass.", "Values are capped at 50 mₑ. A heavier mass is only rough, and the interpolation's noise can make it far too light.", "In reality an actinide's 5f bands are much changed by spin–orbit coupling and by correlation, which are left out, so the figures for any edge that is made of them are only a rough guide.", "The remaining notes are on the crystal's structure and ground state.", "Few compounds of Pa have been made, so a missing competing phase is likelier than usual.", "r²SCAN can choose the wrong magnetic order, or give one to a crystal that really has none."], "caution": "Some of these results are doubtful; see the notes after them.", "values": {"electron_mass_mₑ": 0.83, "electron_masses_by_direction_mₑ": {"along b": 0.55, "along a": 1.0, "along c": 1.3}, "electron_density_of_states_mass_mₑ": 0.86, "effective_density_of_conduction_states_at_300_K_per_cm3": 2e+19, "distance_to_the_next_conduction_band_of_its_spin_eV": 0.78, "hole_mass_mₑ": 27, "hole_masses_by_direction_mₑ": {"along a": 18, "along b": 19, "along c": "over 50"}, "hole_density_of_states_mass_mₑ": 16, "effective_density_of_valence_states_at_300_K_per_cm3": 1.6e+21, "distance_to_the_next_valence_band_of_its_spin_eV": 0.01}, "structure": {"cell": {"a": 6.813, "b": 6.791, "c": 7.105}, "sites": [["Tl", "2a", 0, 0, 0], ["Cr", "2d", 0, 0, 0.5], ["Pa", "4l", 0, 0.5, 0.2589], ["O", "4i", 0, 0.3127, 0], ["O", "4j", 0, 0.2972, 0.5], ["O", "8o", 0.1911, 0, 0.2798]], "relaxed_in": "r²SCAN", "starting_structure": "a calculated one from the Alexandria database"}, "ground_state": {"method": "r²SCAN", "program": "dft", "energy_above_hull_meV_per_atom": 144, "magnetic_order": "antiferromagnetic"}, "notes_on_the_results": {"notes": ["Holes: 18.5 mₑ along a, 18.8 along b and 330 along c, with a harmonic mean of 27.2. Their density-of-states mass, with all bands and valleys, is 15.8 mₑ. At the edge's own wavevector, the next band of its spin lies 0.10 eV lower. Among the states within 0.1 eV of the edge, that vertical distance falls to about 0.01 eV.", "The gap of these bands, 1.48 eV, is well under HSE06's, 3.01, but HSE06 can overstate the gaps of such compounds, so either may be the nearer.", "The magnetic cell is twice as large as the crystal's primitive cell. That folds the bands, so the next band can be the same one, brought from another wavevector.", "The remaining notes are on the crystal's structure and ground state.", "Without a U, the gap in r²SCAN of a compound with moments on an open d shell can be several times too narrow."]}, "run_times": {"this_property": ["r²SCAN single point with band energies, 5 runs (24 atoms, 128 k-points, spin-polarised): from 18 s (bands at 33 k-points) to 2.5 min (bands at 320 k-points) on 16 vCPUs, summing to 6.8 min.", "BoltzTraP2, band interpolation and Boltzmann transport (24 atoms, 8 bands, 281 irreducible k-points): 4 s on 4 vCPUs (AMD EPYC).", "Together these used 1.8 vCPU-hours."]}}